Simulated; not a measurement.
{"formula": "CaSe", "space_group": "Fm-3m", "property": "relaxed structure and ground state", "method": {"name": "RPBE", "program": "dft", "in_general": "The crystal is relaxed with density functional theory in a plane-wave PAW code, using RPBE, a GGA functional, with spin. DFT starts from a learned potential's guess (PET-MAD or PET-OMat) where that lies near the starting structure, and from the starting structure too where the guess goes far. A few collinear magnetic orders are tried wherever a moment survives, and the relaxation keeps the starting symmetry unless such an order lowers it. All this is at 0 K, for perfectly ordered crystals, without zero-point energy, spin–orbit coupling, a Hubbard U or long-range dispersion forces."}, "structure": {"cell": {"a": 6.04}, "sites": [["Ca", "4a", 0, 0, 0], ["Se", "4b", 0.5, 0.5, 0.5]], "relaxed_in": "RPBE", "starting_structure": "a measured one from the Crystallography Open Database", "before_relaxation": {"space_group": "Fm-3m", "cell": {"a": 5.91}, "sites": [["Ca", "4a", 0, 0, 0], ["Se", "4b", 0.5, 0.5, 0.5]]}}, "values": {"volume_Å3_per_atom": 27.55, "density_g_per_cm3": 3.59, "formation_energy_eV_per_atom": -1.949, "band_gap_eV": 2.28, "least_direct_gap_eV": 3.14, "magnetic_order": "none"}, "measured": ["Measured at an unlisted temperature: a = 5.910 Å (Wyckoff, Crystal Structures, volume 1, 1963; COD 9008607). That cell is probably in the old kX units, and so may be 0.2% too short. The relaxed volume is 6.8% larger."], "notes_on_the_results": {"notes": ["Relaxed CaSe: space group Fm-3m, 2 atoms in the primitive cell, 27.55 Å³ per atom, 3.59 g/cm³", "Neighbours: Ca has 6 Se at 3.02 Å [CaSe₆ octahedron]. Se has 6 Ca at 3.02 Å.", "Formation energy: −1.949 eV per atom, from fcc Ca (space group Fm-3m) and trigonal Se (space group P3_121).", "Magnetism: no moments survive from a start with parallel spins.", "Band gap (RPBE): 2.28 eV, indirect, from Γ to X. The least direct gap is 3.14 eV, at X."]}, "run_times": {"this_calculation": ["The learned potential PET-MAD, first guess at the structure, which DFT may not use (2 atoms): 12 s on 4 vCPUs (Intel Xeon).", "RPBE single point, 2 runs (2 atoms): 1 s (9×9×9 k-mesh) and 2 s (6×6×6 k-mesh, spin-polarised) on 4 vCPUs (Intel Xeon).", "RPBE relaxation (2 atoms, 6×6×6 k-mesh, 5 steps): 3 s on 4 vCPUs (Intel Xeon).", "RPBE single point with band energies, 2 runs (2 atoms, 6×6×6 k-mesh): 1 s (bands at 46 k-points) and 1 s (bands at 6 k-points) on 4 vCPUs (Intel Xeon).", "Together these used 80 vCPU-seconds."]}}